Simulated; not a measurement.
{"material": "amorphous SiO₂/largely crystalline HfO₂ with an oxide layer of 75% B and 25% Ce", "family": "dipole layers between amorphous silica and largely crystalline hafnia", "design": {"dopant": "B", "codopant": "Ce", "share": 25}, "added_cations_1e14_per_cm2": {"B": 5.44, "Ce": 1.81}, "method": "Learned potentials made this structure. NEP89 quenched the two films, and PET-MAD relaxed them, and then, with every mass set to 25 u, melted the middle of the stack at 5000 K, held it at 3200 K for 4.5 ps, cooled it to 1400 K in 9 ps and then to 100 K, and relaxed it. r²SCAN at 500 eV (PAW, Γ point, dipole correction) then relaxed it for up to 12 steps, towards 0.12 eV/Å. Atoms tagged 0 stayed where the potentials put them, and those tagged 2 moved as one body. The undoped stacks' and crystalline oxides' values were calculated beforehand in the DFT code, with the same PAW files. A threshold shift is the vacuum step of a blank, which is the same stack with a layer of HfO₂, less this stack's.", "check_against_measurements": "This method missed its check: for six elements, differences between mean shifts were 0.32 V off, where 0.25 was allowed and predicting no change gives 0.44. That supports a large change's direction, and not its size. The other quantities are unchecked. No measured shift was compared for B. No measured shift was compared for Ce.", "limits": "There is no silicon channel, gate metal or fixed charge, and the layer was put at the interface by hand. The potentials have no explicit long-range electrostatics. PET-MAD's energies favour large dipoles more than r²SCAN's do, so it probably exaggerates differences between layers. The slab's free faces can set its gap. The melt's height is fixed by an assumed volume for each oxide, which the added thickness mostly repeats.", "note": "This is one small glass. Its step scatters from glass to glass by 0.6 to 1.2 V, depending on the layer, so only the mean of many is a prediction. A state's shares are as the DFT code divides it among the atoms, and another division would give other shares.", "zero_of_the_shifts": "The blank only adds HfO₂ to HfO₂, which should shift nothing, yet its vacuum step lies 0.26 ± 0.05 V from that of the stack with no layer, for an unknown cause. So the zero of these shifts is unsure by about that much, and those from the blank were mostly more negative than the measured ones.", "threshold_shift_of_all_cells_V": {"mean": -0.508, "standard_error": 0.073, "cells": 122, "mean_from_the_stack_with_no_layer": -0.241}, "r2SCAN": {"vacuum_step_hafnia_less_silica_eV": -0.539, "slab_gap_eV": 1.517, "highest_filled_state_shares": {"O": 0.95, "Si": 0.0, "Hf": 0.05, "B": 0.0, "Ce": 0.0}, "lowest_empty_state_shares": {"O": 0.03, "Si": 0.0, "Hf": 0.0, "B": 0.0, "Ce": 0.96}, "threshold_shift_V": -1.01, "largest_force_left_eV_per_angstrom": 0.075, "dopants": {"B": {"effective_coordination_number": 2.93, "oxygen_bond_angstrom": 1.372, "share_of_its_oxygens_on_Si": 0.29, "share_of_its_oxygens_on_Hf": 0.65}, "Ce": {"effective_coordination_number": 4.03, "oxygen_bond_angstrom": 2.168, "share_of_its_oxygens_on_Si": 0.22, "share_of_its_oxygens_on_Hf": 0.67}}, "Si_O_Si_bridges": 43, "oxygens_on_one_Si": 10, "O_O_bonds": 0}, "structure_from_the_learned_potentials": {"cell_angstrom": [10.5, 10.5, 29.0], "elements": "O O Si O O O O O O O Si O O O Si Si O O Si Si O O Si Si O O Si O Si Si O Si Si Si Si Si O Si Si O Si O Si O O O O O Si O O O O O O Si O O O O O O O Si O O Si O O O O O Hf O O Hf O O O O O Hf Hf Hf O Hf O O O O Hf O O O Hf O O Hf Hf O O O O O O O Hf O O O Hf Hf Hf O O O O O O O O Hf O O O Hf Hf Hf O Hf O Hf O O Hf O O O O Hf Hf Hf O O O O O B O O O O O B B O O O Ce B O B O B Ce", "tags": "010111010010110100001001011111000111000000000101000011110111110111111000211212212211112222212211112211211212211121122121221121121222211211221221111111111111111111111", "positions_angstrom": [[8.918, 8.432, 8.467], [4.191, 8.973, 12.593], [9.775, 1.052, 7.233], [8.043, 10.132, 10.237], [0.294, 9.858, 10.284], [5.664, 0.215, 11.125], [4.837, 8.443, 8.065], [0.018, 3.765, 13.343], [6.283, 1.078, 8.68], [0.777, 1.049, 6.646], [8.488, 7.495, 12.261], [5.702, 6.305, 5.636], [1.662, 1.542, 13.692], [4.989, 6.71, 10.104], [7.134, 6.383, 6.508], [3.779, 9.099, 14.181], [3.78, 4.45, 5.381], [2.109, 9.531, 5.521], [1.842, 8.138, 6.362], [5.511, 2.351, 8.035], [9.351, 6.303, 13.004], [2.535, 3.349, 7.335], [4.111, 5.93, 6.032], [7.791, 3.751, 10.404], [6.579, 3.515, 7.812], [2.287, 8.501, 14.483], [0.531, 0.992, 10.051], [2.843, 5.834, 12.123], [1.329, 8.715, 15.79], [9.31, 9.13, 9.918], [4.159, 5.885, 7.656], [8.142, 3.76, 7.534], [2.794, 3.078, 8.904], [0.938, 2.569, 12.653], [2.032, 4.782, 11.218], [9.873, 4.929, 12.341], [8.94, 2.442, 6.933], [2.239, 0.499, 6.219], [9.228, 8.556, 6.876], [8.087, 7.658, 6.106], [5.133, 6.892, 8.499], [8.111, 5.044, 6.509], [3.501, 2.99, 6.07], [4.367, 2.756, 9.104], [4.866, 2.257, 6.56], [0.154, 1.72, 11.479], [2.849, 6.98, 5.713], [6.431, 4.619, 10.484], [3.508, 9.333, 8.394], [3.264, 0.193, 7.5], [6.653, 6.576, 8.051], [2.259, 8.384, 7.931], [8.296, 8.806, 13.166], [0.486, 5.245, 11.205], [2.176, 3.354, 11.979], [4.189, 10.113, 11.407], [0.204, 7.961, 6.419], [2.49, 4.464, 9.701], [7.451, 2.182, 10.636], [7.068, 6.907, 11.758], [9.317, 7.888, 10.932], [10.263, 8.94, 15.354], [8.663, 4.085, 9.045], [6.878, 0.745, 10.168], [3.533, 9.664, 9.988], [8.636, 4.182, 11.678], [5.892, 5.946, 11.243], [1.833, 1.825, 9.465], [7.598, 3.815, 17.668], [9.102, 10.183, 6.624], [2.8, 1.732, 5.288], [9.939, 0.973, 8.853], [10.415, 8.009, 23.285], [7.631, 7.058, 18.104], [5.537, 0.079, 16.764], [6.914, 2.761, 23.288], [1.698, 5.139, 20.046], [1.667, 4.054, 23.66], [3.414, 1.286, 21.898], [2.105, 2.046, 16.406], [10.413, 9.26, 21.702], [3.415, 2.759, 23.286], [3.946, 1.48, 16.509], [0.008, 9.112, 19.664], [5.124, 0.106, 20.068], [1.443, 6.299, 18.338], [8.665, 1.615, 23.712], [3.414, 6.536, 21.9], [6.916, 6.536, 21.9], [8.663, 9.304, 23.66], [8.665, 5.423, 22.187], [8.811, 10.298, 20.105], [10.416, 6.538, 21.896], [1.664, 1.613, 23.71], [1.347, 1.016, 17.916], [5.217, 5.029, 19.929], [4.978, 2.527, 20.097], [0.056, 3.648, 19.521], [3.415, 8.01, 23.287], [5.164, 1.613, 23.711], [1.8, 2.657, 19.296], [0.987, 7.326, 16.626], [10.414, 1.287, 21.899], [3.058, 5.313, 17.741], [3.396, 0.646, 18.284], [5.165, 6.863, 23.712], [5.85, 7.994, 16.829], [6.914, 9.259, 21.703], [10.414, 4.011, 21.705], [1.823, 8.028, 19.354], [8.614, 1.108, 18.634], [9.197, 7.519, 16.619], [6.916, 8.008, 23.287], [1.536, 10.472, 19.956], [8.404, 5.509, 19.889], [5.16, 4.054, 23.66], [8.661, 4.056, 23.662], [7.228, 3.508, 14.781], [6.915, 1.286, 21.9], [6.643, 1.604, 18.938], [8.667, 6.863, 23.712], [5.164, 0.173, 22.187], [4.566, 8.335, 18.307], [4.362, 3.179, 17.62], [3.414, 4.01, 21.702], [3.526, 3.921, 19.452], [6.846, 3.738, 19.547], [1.663, 0.174, 22.184], [5.597, 6.082, 16.465], [5.164, 5.424, 22.188], [5.164, 9.304, 23.66], [8.663, 0.175, 22.187], [6.914, 4.008, 21.704], [4.839, 8.48, 15.172], [3.459, 9.466, 19.436], [1.663, 9.304, 23.658], [5.102, 5.516, 12.593], [4.94, 2.915, 15.2], [3.415, 9.258, 21.703], [10.415, 2.76, 23.288], [4.282, 4.76, 16.16], [1.664, 5.424, 22.188], [1.663, 6.863, 23.712], [10.144, 2.265, 17.907], [10.156, 10.185, 18.012], [7.666, 8.634, 16.024], [9.527, 1.605, 14.78], [2.81, 0.891, 13.376], [6.519, 1.199, 14.89], [7.848, 0.775, 16.758], [3.192, 0.74, 12.071], [1.95, 9.833, 16.737], [8.715, 2.764, 19.93], [5.52, 1.35, 19.659], [6.608, 0.662, 16.222], [9.009, 5.828, 15.774], [9.773, 7.284, 18.856], [0.03, 4.891, 17.975], [8.716, 10.392, 14.536], [8.498, 6.569, 19.029], [3.544, 5.305, 14.38], [3.818, 5.545, 13.072], [3.564, 0.286, 14.406], [6.26, 2.614, 14.897], [8.969, 3.742, 16.104]]}, "structure_after_r2SCAN": {"cell_angstrom": [10.5, 10.5, 29.0], "elements": "O O Si O O O O O O O Si O O O Si Si O O Si Si O O Si Si O O Si O Si Si O Si Si Si Si Si O Si Si O Si O Si O O O O O Si O O O O O O Si O O O O O O O Si O O Si O O O O O Hf O O Hf O O O O O Hf Hf Hf O Hf O O O O Hf O O O Hf O O Hf Hf O O O O O O O Hf O O O Hf Hf Hf O O O O O O O O Hf O O O Hf Hf Hf O Hf O Hf O O Hf O O O O Hf Hf Hf O O O O O B O O O O O B B O O O Ce B O B O B Ce", "tags": "010111010010110100001001011111000111000000000101000011110111110111111000211212212211112222212211112211211212211121122121221121121222211211221221111111111111111111111", "positions_angstrom": [[8.918, 8.432, 8.467], [4.265, 8.889, 12.453], [9.775, 1.052, 7.233], [8.082, 10.117, 10.218], [0.334, 9.854, 10.255], [5.716, 0.199, 11.097], [4.837, 8.443, 8.065], [0.052, 3.738, 13.332], [6.283, 1.078, 8.68], [0.777, 1.049, 6.646], [8.526, 7.462, 12.168], [5.702, 6.305, 5.636], [1.746, 1.496, 13.639], [4.989, 6.687, 10.093], [7.134, 6.383, 6.508], [3.831, 8.932, 14.029], [3.78, 4.45, 5.381], [2.109, 9.531, 5.521], [1.842, 8.138, 6.362], [5.511, 2.351, 8.035], [9.371, 6.3, 12.964], [2.535, 3.349, 7.335], [4.111, 5.93, 6.032], [7.807, 3.736, 10.408], [6.579, 3.515, 7.812], [2.351, 8.283, 14.254], [0.552, 0.987, 10.034], [2.91, 5.806, 12.06], [1.402, 8.445, 15.574], [9.352, 9.123, 9.901], [4.159, 5.885, 7.656], [8.142, 3.76, 7.534], [2.794, 3.078, 8.904], [0.976, 2.532, 12.643], [2.049, 4.768, 11.2], [9.898, 4.911, 12.338], [8.94, 2.442, 6.933], [2.239, 0.499, 6.219], [9.228, 8.556, 6.876], [8.087, 7.658, 6.106], [5.133, 6.892, 8.499], [8.111, 5.044, 6.509], [3.501, 2.99, 6.07], [4.367, 2.756, 9.104], [4.866, 2.257, 6.56], [0.176, 1.695, 11.471], [2.849, 6.98, 5.713], [6.428, 4.569, 10.481], [3.508, 9.333, 8.394], [3.264, 0.193, 7.5], [6.653, 6.576, 8.051], [2.259, 8.384, 7.931], [8.29, 8.803, 13.008], [0.506, 5.232, 11.209], [2.191, 3.337, 11.952], [4.248, 10.088, 11.353], [0.204, 7.961, 6.419], [2.475, 4.464, 9.675], [7.506, 2.158, 10.628], [7.13, 6.876, 11.626], [9.411, 7.854, 10.879], [10.352, 8.703, 15.114], [8.663, 4.085, 9.045], [6.92, 0.733, 10.145], [3.537, 9.676, 9.963], [8.665, 4.165, 11.673], [5.916, 5.925, 11.208], [1.845, 1.821, 9.454], [7.694, 3.5, 17.452], [9.102, 10.183, 6.624], [2.8, 1.732, 5.288], [9.939, 0.973, 8.853], [10.501, 7.692, 23.039], [7.718, 6.78, 17.889], [5.643, -0.204, 16.563], [7.0, 2.444, 23.041], [1.769, 4.846, 19.802], [1.753, 3.737, 23.413], [3.5, 0.968, 21.652], [2.238, 1.804, 16.255], [10.499, 8.943, 21.455], [3.501, 2.442, 23.039], [4.072, 1.24, 16.354], [0.093, 8.815, 19.421], [5.21, -0.209, 19.83], [1.532, 6.004, 18.102], [8.751, 1.298, 23.465], [3.5, 6.219, 21.653], [7.002, 6.218, 21.653], [8.749, 8.987, 23.413], [8.751, 5.106, 21.94], [8.898, 9.991, 19.858], [10.502, 6.221, 21.649], [1.75, 1.296, 23.463], [1.44, 0.73, 17.712], [5.3, 4.726, 19.697], [5.052, 2.21, 19.87], [0.131, 3.36, 19.289], [3.501, 7.692, 23.04], [5.25, 1.296, 23.465], [1.881, 2.365, 19.095], [1.065, 7.052, 16.389], [10.5, 0.97, 21.653], [3.151, 5.032, 17.521], [3.497, 0.352, 18.071], [5.251, 6.546, 23.465], [5.947, 7.751, 16.605], [7.0, 8.942, 21.457], [10.5, 3.693, 21.459], [1.907, 7.731, 19.105], [8.694, 0.818, 18.42], [9.281, 7.28, 16.408], [7.002, 7.691, 23.04], [1.615, 10.167, 19.703], [8.512, 5.198, 19.639], [5.246, 3.737, 23.414], [8.747, 3.738, 23.415], [7.374, 3.213, 14.554], [7.001, 0.969, 21.653], [6.723, 1.291, 18.709], [8.753, 6.546, 23.465], [5.25, -0.144, 21.94], [4.66, 8.034, 18.084], [4.519, 2.929, 17.439], [3.5, 3.692, 21.455], [3.607, 3.628, 19.243], [6.914, 3.424, 19.317], [1.749, -0.143, 21.938], [5.704, 5.844, 16.21], [5.25, 5.107, 21.941], [5.25, 8.986, 23.413], [8.749, -0.142, 21.94], [7.0, 3.691, 21.457], [4.885, 8.264, 14.987], [3.545, 9.153, 19.205], [1.749, 8.987, 23.411], [5.164, 5.54, 12.587], [5.067, 2.688, 14.996], [3.501, 8.941, 21.456], [10.501, 2.442, 23.041], [4.403, 4.505, 15.977], [1.75, 5.107, 21.941], [1.749, 6.546, 23.465], [10.236, 1.975, 17.704], [10.227, 9.89, 17.765], [7.754, 8.394, 15.826], [9.725, 1.512, 14.665], [2.868, 0.806, 13.319], [6.606, 0.932, 14.689], [7.945, 0.496, 16.529], [3.266, 0.714, 12.022], [2.027, 9.546, 16.537], [8.793, 2.458, 19.712], [5.598, 1.037, 19.431], [6.701, 0.377, 16.005], [9.113, 5.591, 15.572], [9.866, 6.98, 18.62], [0.128, 4.589, 17.723], [8.89, 10.27, 14.417], [8.596, 6.267, 18.79], [3.552, 5.091, 14.272], [3.863, 5.47, 13.012], [3.59, 0.109, 14.314], [6.376, 2.359, 14.69], [9.109, 3.493, 15.908]]}, "run_times": ["melt and quench of 2 cells with the learned potential PET-MAD, 64 runs (165 atoms): 2,127 to 4,550 s each on 4 vCPUs (AMD EPYC, Intel Xeon).", "r²SCAN relaxation, 126 runs (165 atoms): 375 to 9,217 s each on 16 vCPUs (AMD EPYC, Intel Xeon).", "HSE06 single point, 3 runs (165 atoms): 893 to 955 s each on 16 vCPUs (Intel Xeon).", "r²SCAN relaxation, with no result as it passed its time limit: 21,604 s on 16 vCPUs (Intel Xeon)."]}